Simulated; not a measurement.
{"formula": "Gd2Be2GeO7", "space_group": "P-42_1m", "property": "dielectric response", "method": {"name": "r²SCAN finite displacements for the vibrations and the Born charges, by forces and Berry phases, and HSE06 perturbation theory for the electronic permittivity, at 0 K, in its magnetic order and averaged over that order's domains", "program": "dft", "known_error": "In our tests of this method on magnetic insulators in which HSE06 gave a value, most of them with a U, the electronic permittivity was typically 5% from the measured one (12 crystals, whose mean errors reached 10%), and the static one typically 7% (15, many measured at room temperature, whose mean errors reached 21%)."}, "notes": ["Perturbation theory here doesn't take r²SCAN with spin, so the electronic permittivity is HSE06's, on the same structure.", "The indices and the reflectance, at normal incidence, hold well below the gap and above the vibrations, and the polarisability is by Clausius and Mossotti's relation. A single permittivity is a mean over directions, and the single index and the reflectance follow from the mean electronic permittivity. The principal indices are listed lowest first, and the birefringence is their spread.", "Tensors have x along a and y in the plane of a and b, and a Born tensor is that of the atom at its site's listed position, with a row for each direction of the field. An element's sites are numbered in the structure's order.", "The listed frequencies are harmonic, at Γ and transverse, with each degenerate set given once. Stability away from Γ wasn't calculated.", "The static permittivity is for a cell that keeps its shape, so it leaves out any part from a piezoelectric strain.", "The remaining notes are on the crystal's structure and ground state.", "The gap in r²SCAN is typically 20 to 30% too narrow, by our tests.", "r²SCAN can choose the wrong magnetic order, or give one to a crystal that really has none."], "caution": "The crystal's structure or ground state is in some doubt; see the notes after the results.", "structure": {"cell": {"a": 7.464, "c": 4.826}, "sites": [["Gd", "4e", 0.1588, 0.6588, 0.4957], ["Be", "4e", 0.3653, 0.8653, 0.0451], ["Ge", "2a", 0, 0, 0], ["O", "2c", 0, 0.5, 0.8203], ["O", "4e", 0.3577, 0.8577, 0.7181], ["O", "8f", 0.08, 0.1719, 0.7889]], "relaxed_in": "r²SCAN", "starting_structure": "a measured one from the Crystallography Open Database"}, "values": {"static_permittivity": 12.2, "electronic_permittivity": 3.49, "ionic_permittivity": 8.74, "refractive_index": 1.87, "principal_refractive_indices": [1.84, 1.881, 1.881], "birefringence": 0.042, "reflectance_below_the_gap": 0.092, "electronic_polarisability_Å3_per_formula_unit": 14.6, "static_permittivity_tensor": [[13.6, 0, 0], [0, 13.6, 0], [0, 0, 9.52]], "electronic_permittivity_tensor": [[3.54, 0, 0], [0, 3.54, 0], [0, 0, 3.38]], "born_charges_e": [{"site": "Gd", "mean": 3.85, "tensor": [[4.01, 0.41, -0.08], [0.41, 4.01, -0.08], [-0.31, -0.31, 3.53]]}, {"site": "Be", "mean": 1.83, "tensor": [[1.7, -0.04, -0.03], [-0.04, 1.7, -0.03], [0.16, 0.16, 2.08]]}, {"site": "Ge", "mean": 3.44, "tensor": [[3.45, 0.12, 0], [-0.12, 3.45, 0], [0, 0, 3.43]]}, {"site": "O1", "mean": -2.19, "tensor": [[-2.17, 0.01, 0], [0.01, -2.17, 0], [0, 0, -2.22]]}, {"site": "O2", "mean": -2.25, "tensor": [[-2.22, -0.28, -0.01], [-0.28, -2.22, -0.01], [-0.02, -0.02, -2.3]]}, {"site": "O3", "mean": -2.03, "tensor": [[-1.99, -0.2, 0.27], [-0.12, -2.14, 0.21], [0.24, 0.29, -1.95]]}], "infrared_active_frequencies_cm-1": [90, 129, 168, 189, 197, 212, 247, 273, 293, 305, 318, 349, 377, 386, 438, 466, 484, 512, 568, 619, 651, 758, 763, 771, 812, 826, 902, 966], "permittivity_that_each_adds": [0.52, 0.35, 1.71, 0.57, 0.11, 0.23, 2.04, 0.0, 0.33, 0.76, 0.0, 0.5, 0.08, 0.1, 0.0, 0.07, 0.01, 0.01, 0.46, 0.01, 0.16, 0.17, 0.09, 0.15, 0.03, 0.01, 0.2, 0.06], "other_optical_frequencies_cm-1": [91, 108, 118, 152, 180, 249, 257, 283, 293, 308, 337, 344, 452, 462, 471, 593, 617, 624, 737, 764, 840, 841, 891], "highest_polar_longitudinal_frequency_cm-1": 1019}, "ground_state": {"method": "r²SCAN", "program": "dft", "energy_above_hull_meV_per_atom": 0, "magnetic_order": "antiferromagnetic", "kind_of_order_is_decided_in_this_method": false}, "notes_on_the_results": {"notes": ["Of the 8.74 that the ions add to the mean permittivity, 2.04 comes from the vibration at 247 cm⁻¹ (kinetic energy 78% O), 1.71 from that at 168 cm⁻¹ (43% Gd, 27% Ge and 25% O) and 0.76 from that at 305 cm⁻¹ (57% O, 24% Ge and 12% Be). The lowest vibration that adds 0.1 or more is at 91 cm⁻¹ (84% Gd and 11% O), and adds 0.52. The polar vibrations' mean frequency, weighted by what each adds and taken over inverse squares, is 198 cm⁻¹.", "The lowest optical vibration's kinetic energy is 84% Gd and 11% O, and the highest one's 50% O and 48% Be.", "For comparison, the crystal was relaxed again and calculated wholly in PBEsol. Its volume there is 1.0% smaller. Its gap on the k-mesh is then 3.57 eV. That gives a mean electronic permittivity of 4.03 and a static one of 13.5, with the lowest vibration at 87 cm⁻¹. That relaxation, and any run in PBEsol with phonons or Berry phases, count in this record's times, but not in its values.", "The remaining notes are on the crystal's structure and ground state.", "The magnetic order is undecided, since the lowest states are too close to rank with confidence."]}, "run_times": {"this_property": ["r²SCAN finite-difference Γ-point phonons with their ground state (24 atoms, 45 k-points, spin-polarised): 14 min on 16 vCPUs (AMD EPYC).", "r²SCAN single point with Berry-phase polarisation, 37 runs (24 atoms, 45 k-points, spin-polarised): 12 to 29 s each on 16 vCPUs, summing to 12 min.", "HSE06 single point (24 atoms, 8 k-points, spin-polarised): 48 s on 16 vCPUs (Intel Xeon).", "HSE06 DFPT permittivity and Born charges with their ground state (24 atoms, 8 k-points, further k-points of its own for the field's response, spin-polarised): 8.0 min on 16 vCPUs (AMD EPYC).", "PBEsol single point (24 atoms, 45 k-points, spin-polarised): 26 s on 4 vCPUs (AMD EPYC).", "PBEsol single point (24 atoms, 144 k-points, spin-polarised): 30 s on 16 vCPUs (AMD EPYC).", "PBEsol relaxation (24 atoms, 45 k-points, spin-polarised, 6 steps): 18 s on 16 vCPUs (AMD EPYC).", "PBEsol single point with band energies, 2 runs (24 atoms, 144 k-points, spin-polarised): 32 s (bands at 5 k-points) and 41 s (bands at 68 k-points) on 16 vCPUs (AMD EPYC).", "PBEsol DFPT Γ-point phonons, permittivity and Born charges with their ground state (24 atoms, 45 k-points, further k-points of its own for the field's response, spin-polarised): 2.2 min on 16 vCPUs (AMD EPYC).", "Together these used 10 vCPU-hours."]}}